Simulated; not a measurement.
{"formula": "KHF2", "space_group": "I4/mcm", "property": "the cohesive energy", "method": {"name": "diffusion Monte Carlo on cohesion, starting from the crystal as relaxed in r²SCAN", "program": "QMCPACK 4.4.0; Quantum ESPRESSO 7.5", "as_run": ["QMCPACK calculated the energy by diffusion Monte Carlo, with the nodes of LDA's orbitals, for the structure that r²SCAN relaxed, and moved no atom."], "by_quantity": ["cohesive energy: diffusion Monte Carlo"], "in_general": "Fixed-node diffusion Monte Carlo on LDA's orbitals with ccECP pseudopotentials, extrapolated from two supercells and two time steps, without vibrations or spin–orbit coupling. In our tests this set-up missed twelve simple crystals' measurements without zero-point energy (Goldzak et al., 2022) by 0.05 eV per atom on average and 0.12 at most. r²SCAN's average was 0.06. This set-up missed some compounds of Ti or later groups' metals by up to 0.8. Quantum ESPRESSO gives the crystal's orbitals and size corrections, and QMCPACK its energy. The free atoms are QMCPACK's on PySCF's orbitals, or PySCF's alone for H, Li, Be, Na and Mg. Our own scripts extrapolate the energies.", "caveats": ["The error is that of the walks' statistics and of the extrapolation from two supercells to an endless crystal, with an allowance for the fixed nodes and the pseudopotentials. That allowance, 0.06 eV per atom, mostly cancels between two forms of one formula. But a run scatters by about 0.02, or about its statistical error where that is larger, and such scatter doesn't cancel."]}, "notes": ["QMCPACK calculated the energy by diffusion Monte Carlo, with the nodes of LDA's orbitals, for the structure that r²SCAN relaxed, and moved no atom.", "The error is that of the walks' statistics and of the extrapolation from two supercells to an endless crystal, with an allowance for the fixed nodes and the pseudopotentials. That allowance, 0.06 eV per atom, mostly cancels between two forms of one formula. But a run scatters by about 0.02, or about its statistical error where that is larger, and such scatter doesn't cancel. The statistical error is a chosen aim, which longer walks would lower."], "structure": {"cell": {"a": 5.613, "c": 6.732}, "sites": [["K", "4a", 0, 0, 0.25], ["H", "4d", 0, 0.5, 0], ["F", "8h", 0.1434, 0.6434, 0]], "relaxed_in": "r²SCAN", "starting_structure": "a measured one from the Crystallography Open Database"}, "values": {"cohesive_energy_by_diffusion_Monte_Carlo_in_eV_per_atom": 3.67, "correction_by_diffusion_Monte_Carlo_to_the_cohesive_energy_in_eV_per_atom": 0.01}, "notes_on_the_results": {"notes": ["Cohesive energy by diffusion Monte Carlo: 3.67 ± 0.08 eV per atom, from free atoms with the same pseudopotentials, without zero-point motion.", "r²SCAN itself gives 3.66 eV per atom, so the correction by diffusion Monte Carlo is 0.01 ± 0.08.", "The walks were in supercells of 8 and 48 atoms at a time step of 0.025 Ha⁻¹, and in the smaller at 0.05 too. Their cohesive energies were first corrected in LDA, by −0.007 and +0.000 eV per atom for their k-points, and by −0.777 and −0.129 for their size, after Kwee, Zhang and Krakauer (2008). The extrapolation to an endless crystal then changes the larger's by +0.049, and that to no time step by −0.070. The walks' statistics alone give an error of 0.016."], "on_the_method": {"uncertainty_of_the_calculation": {"cohesive energy": "0.08 eV per atom"}}}, "run_times": {"this_calculation": ["Quantum ESPRESSO, LDA ground states without and with the KZK finite-size correction (8 atoms, 6×6×6 k-mesh, 480 Ry cutoff): 3.6 min on 16 vCPUs (AMD EPYC)."]}}